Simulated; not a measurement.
{"formula": "Cu2HgSnSe2S2", "space_group": "Fmm2", "property": "Seebeck coefficient against doping and temperature", "of": {"carriers": "holes"}, "method": {"name": "Boltzmann equation at a constant relaxation time, on r²SCAN's bands with spin–orbit coupling", "program": "The DFT code and BoltzTraP2 26.3.1", "known_error": "In our tests on six undoped semimetals at 300 K, it had the wrong sign in four, and missed the measured coefficients by 9 to 177 μV/K. In later tests with the DFT code on ScAs and WSi₂, whose bands overlap by over 1 eV, it had the right signs, and missed their small coefficients by up to 7 μV/K. In our tests on 18 doped crystals with gaps under 1 eV in r²SCAN, it missed 76 measured coefficients by 24 μV/K in the median, and nine in ten by under 100."}, "notes": ["BoltzTraP2 interpolated the bands from 288 k-points that symmetry leaves distinct, and misses further points near the edges by about 1 meV.", "The undoped values hang on the gap, and the coefficient above all on the assumption that electrons and holes have the same relaxation time.", "Each mass is that of one parabolic band with as many holes and the same conductivity or Seebeck coefficient. Those are of the holes alone, and count the undoped crystal's own among them.", "The values without an axis are for grains of all orientations side by side.", "While one sign of carrier conducts, the coefficient depends on how the relaxation time changes with energy, and not on its length. The second set of values has scattering in proportion to the density of states, which in doped crystals missed measurements by more, nearly always falling short, and sometimes had the wrong sign.", "Doping only moves the Fermi level in the static crystal's bands, which is crude at 10²¹ per cm³. Phonon drag and polarons are left out, and whether the crystal can be so doped or so heated isn't calculated.", "The remaining notes are on the crystal's structure and ground state.", "r²SCAN puts Cu's and Ag's filled d levels too high, so such a compound's gap is typically 0.6 to 1.1 eV too narrow, and can close."], "caution": "Some of these results are doubtful; see the notes after them.", "structure": {"cell": {"a": 8.085, "b": 8.092, "c": 11.226}, "sites": [["Cu", "8b", 0.25, 0.25, 0], ["Hg", "4a", 0, 0, 0.2313], ["Sn", "4a", 0, 0, 0.7334], ["Se", "8c", 0, 0.2435, 0.8793], ["S", "8d", 0.2387, 0, 0.5965]], "relaxed_in": "r²SCAN", "starting_structure": "a calculated one from the Open Quantum Materials Database"}, "values": {"net_doping_per_cm3": [1e+18, 1e+19, 1e+20, 1e+21], "seebeck_coefficient_microvolt_per_K": {"300 K": [-66, 223, 197, 67], "600 K": [-57, 7, 244, 122], "900 K": [-61, -37, 171, 161]}, "seebeck_coefficient_with_scattering_by_density_of_states_microvolt_per_K": {"300 K": [-131, -200, 32, 36], "600 K": [-76, -96, -152, 47], "900 K": [-56, -63, -112, -17]}, "seebeck_coefficient_by_axis_microvolt_per_K": {"a": {"300 K": [-21, 257, 189, 66], "600 K": [-34, 44, 251, 122], "900 K": [-45, -16, 195, 161]}, "b": {"300 K": [-91, 208, 217, 72], "600 K": [-65, -3, 255, 131], "900 K": [-63, -39, 176, 172]}, "c": {"300 K": [-81, 196, 190, 62], "600 K": [-70, -17, 226, 114], "900 K": [-74, -55, 137, 149]}}, "conductivity_over_relaxation_time_1e18_per_ohm_m_s": {"300 K": [0.34, 0.37, 2.7, 27], "600 K": [1.6, 1.4, 2.9, 26], "900 K": [3.6, 3.4, 3.8, 24]}, "conductivity_over_relaxation_time_by_axis_1e18_per_ohm_m_s": {"a": {"300 K": [0.32, 0.44, 3.4, 31], "600 K": [1.5, 1.4, 3.4, 30], "900 K": [3.5, 3.4, 4.2, 27]}, "b": {"300 K": [0.3, 0.28, 2.1, 25], "600 K": [1.5, 1.3, 2.5, 24], "900 K": [3.4, 3.2, 3.5, 23]}, "c": {"300 K": [0.4, 0.39, 2.7, 24], "600 K": [1.8, 1.6, 2.8, 23], "900 K": [3.9, 3.7, 3.7, 20]}}, "undoped_seebeck_coefficient_microvolt_per_K": {"300 K": -97, "600 K": -63, "900 K": -64}, "undoped_seebeck_coefficient_with_scattering_by_density_of_states_microvolt_per_K": {"300 K": -115, "600 K": -74, "900 K": -56}, "undoped_seebeck_coefficient_by_axis_microvolt_per_K": {"a": {"300 K": -67, "600 K": -41, "900 K": -48}, "b": {"300 K": -115, "600 K": -70, "900 K": -66}, "c": {"300 K": -106, "600 K": -74, "900 K": -76}}, "undoped_conductivity_over_relaxation_time_1e18_per_ohm_m_s": {"300 K": 0.39, "600 K": 1.7, "900 K": 3.6}, "undoped_conductivity_over_relaxation_time_by_axis_1e18_per_ohm_m_s": {"a": {"300 K": 0.35, "600 K": 1.6, "900 K": 3.6}, "b": {"300 K": 0.36, "600 K": 1.5, "900 K": 3.4}, "c": {"300 K": 0.47, "600 K": 1.9, "900 K": 3.9}}, "undoped_carriers_of_each_sign_per_cm3": {"300 K": 1.6e+18, "600 K": 9e+18, "900 K": 2.5e+19}, "fermi_level_below_the_valence_band_top_eV": {"300 K": [-0.07, -0.03, 0.04, 0.19], "600 K": [-0.14, -0.11, -0.01, 0.17], "900 K": [-0.2, -0.18, -0.08, 0.14]}, "conductivity_mass_in_electron_masses": {"300 K": [1.0, 1.0, 1.0, 1.1], "600 K": [1.1, 1.1, 1.1, 1.1], "900 K": [1.1, 1.1, 1.1, 1.2]}, "seebeck_mass_in_electron_masses": {"300 K": [1.8, 1.8, 2.0, 2.3], "600 K": [2.2, 2.2, 2.2, 2.3], "900 K": [2.2, 2.2, 2.3, 2.3]}, "highest_power_factor_over_relaxation_time_1e10_W_per_m_K2_s": {"300 K": 13, "600 K": 38, "900 K": 61}, "doping_at_that_power_factor_per_cm3": {"300 K": 4e+20, "600 K": 9e+20, "900 K": 1e+21}, "seebeck_coefficient_at_that_power_factor_microvolt_per_K": {"300 K": 115, "600 K": 129, "900 K": 161}, "gap_of_these_bands_eV": 0.05}, "ground_state": {"method": "r²SCAN", "program": "dft", "energy_above_hull_meV_per_atom": 25, "magnetic_order": "none"}, "notes_on_the_results": {"notes": ["The undoped crystal's own electrons and holes change the coefficient by 10 μV/K or more up to 10¹⁹ per cm³ at 300 K, up to 10²⁰ at 600 K and up to 10²⁰ at 900 K, and the second set's often at heavier doping and lower temperature too. Those values, of which some even have their sign reversed, hang on the gap, and on giving electrons and holes the same relaxation time. r²SCAN usually makes a gap too narrow. HSE06 gives these bands a gap of 0.54 eV.", "The bands have a gap of 0.05 eV, against a gap of 0.07 eV without spin–orbit coupling. A narrow gap or an overlap can change much with the method, and these results with it.", "Within 0.3 eV of their top, the valence bands have maxima at a point near k = (0.04, 0.01, 0.01) (one valley, in one spin–orbit branch), at Γ (one valley, 0.06 eV lower) and at Γ (one valley, 0.26 eV lower). Here k is in the reciprocal axes of the conventional cell. Valleys with a barrier of under 15 meV between them count as one. Where the coupling parts the spins, a valley that is named for a point may lie beside it.", "The highest power factor is sought among the dopings of 10¹⁷ to 10²¹ per cm³ that give the coefficient the carriers' own sign, and leave the Fermi level within 0.5 eV of the gap. At 900 K it is still rising at one of those limits."]}, "run_times": {"this_property": ["r²SCAN+SOC single point with band energies, 4 runs (8 atoms, 288 k-points): from 27 s (bands at 27 k-points) to 48 s (bands at 138 k-points) on 16 vCPUs (AMD EPYC), summing to 2.5 min.", "BoltzTraP2, band interpolation and Boltzmann transport (8 atoms, 10 bands, 288 irreducible k-points): 12 s on 4 vCPUs (Intel Xeon).", "BoltzTraP2, band interpolation and search for valleys (8 atoms, 10 bands, 288 irreducible k-points): 12 s on 4 vCPUs (Intel Xeon).", "Together these used 42 vCPU-minutes."]}}